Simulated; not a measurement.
{"material": "amorphous Si₆₆B₂₇Ba₇ oxynitride with 19% N", "nominal_atomic_percent": {"B": 10.23, "Ba": 2.65, "N": 11.8, "O": 50.31, "Si": 25.01}, "how_its_cells_were_made": "The learned potential PET-MAD-S 1.6 cooled 6 melts of about 100 atoms (starting temperature 3900 to 4500 K) at 110 to 120 K/ps, with its pressure corrected to DFT's, to 45% of their starting temperature, and then to 300 K in a few ps. VASP, in r²SCAN+rVV10 without spin, then relaxed each glass's atoms and volume at 0 K. Springs kept the hot anions from pairing. So fast a quench leaves more disorder than a real glass has, and the composition may really crystallise or unmix.", "caution": "Some of these results are doubtful; see the notes after them.", "cell": "Number 3 of 6. One cell's values scatter about the glass's.", "atoms_in_the_cell": {"B": 11, "Ba": 2, "N": 11, "O": 50, "Si": 24}, "structure": {"method": "A learned potential's quench, last relaxed in r²SCAN+rVV10 by our DFT code.", "cubic_cell_side_angstrom": 11.129, "positions_angstrom": {"B": [[9.92, 2.64, 7.8], [2.48, 1.48, 10.56], [5.02, 4.83, 9.03], [2.41, 7.76, 6.81], [6.48, 8.02, 9.6], [9.03, 4.79, 7.21], [8.91, 7.49, 4.56], [7.77, 2.84, 6.63], [2.04, 0.2, 5.49], [5.38, 9.66, 8.37], [8.97, 7.94, 2.06]], "Ba": [[8.67, 10.44, 7.8], [1.3, 9.72, 8.92]], "N": [[10.16, 4.03, 7.67], [8.89, 6.12, 10.08], [8.6, 8.35, 3.39], [3.95, 5.22, 8.06], [3.82, 4.83, 5.42], [8.63, 6.14, 7.41], [7.99, 4.19, 6.35], [2.39, 7.55, 8.19], [7.63, 8.32, 8.87], [10.32, 8.14, 8.07], [4.71, 0.62, 2.61]], "O": [[8.76, 2.09, 7.29], [6.35, 7.0, 10.57], [5.29, 8.71, 9.33], [5.97, 6.4, 6.32], [1.28, 8.34, 6.2], [5.22, 9.36, 7.04], [7.01, 4.38, 0.08], [3.53, 7.45, 6.06], [2.82, 6.36, 10.56], [4.04, 2.5, 6.77], [2.75, 2.52, 0.26], [2.09, 7.42, 1.71], [6.35, 5.13, 8.85], [1.69, 3.68, 6.9], [2.87, 9.83, 2.24], [5.3, 3.08, 1.55], [1.58, 0.13, 6.63], [6.92, 9.67, 5.12], [0.23, 6.53, 0.15], [5.92, 1.99, 10.33], [3.51, 0.77, 9.97], [10.78, 1.8, 8.44], [5.22, 2.64, 4.25], [6.52, 9.75, 2.46], [10.13, 10.86, 9.88], [0.33, 5.98, 6.55], [10.03, 0.18, 1.59], [9.28, 8.89, 1.09], [2.52, 0.3, 4.29], [9.15, 6.65, 1.71], [5.01, 0.42, 5.65], [1.29, 5.15, 8.92], [1.98, 4.83, 1.37], [1.22, 1.05, 10.3], [4.37, 9.53, 4.38], [7.32, 0.88, 1.49], [0.83, 9.55, 0.49], [3.02, 2.82, 2.8], [8.43, 0.03, 3.65], [5.62, 11.0, 8.71], [9.96, 7.84, 5.34], [0.59, 2.66, 1.81], [0.25, 9.24, 2.73], [6.65, 2.12, 6.41], [10.01, 2.23, 10.93], [5.45, 10.73, 0.2], [10.0, 4.49, 0.94], [9.19, 2.42, 2.37], [4.63, 4.18, 10.19], [8.04, 6.47, 4.79]], "Si": [[10.57, 9.81, 1.38], [0.59, 4.72, 7.52], [2.61, 6.13, 8.96], [10.23, 2.96, 1.23], [7.64, 9.71, 3.65], [5.38, 9.99, 5.57], [5.21, 2.01, 5.75], [8.73, 0.88, 2.29], [7.47, 5.85, 6.18], [10.75, 1.18, 9.95], [5.13, 0.59, 10.09], [4.57, 2.34, 2.81], [1.61, 8.94, 1.86], [6.0, 11.07, 1.67], [2.07, 3.24, 1.57], [3.28, 3.95, 6.67], [10.99, 7.56, 6.62], [4.37, 6.08, 6.32], [8.97, 7.29, 8.66], [1.76, 6.24, 0.64], [9.84, 5.98, 0.37], [5.71, 3.4, 0.02], [7.21, 5.66, 10.2], [3.67, 10.62, 3.39]]}}, "density": {"method": "The volume that VASP's r²SCAN+rVV10 gave after the learned potential's quench.", "known_error": "It was 4% from the measured density (root mean square) in 45 oxide glasses and dense films.", "g_per_cm3": 2.44}, "thermal_conductivity": {"method": "Calculated by the harmonic theory of Allen and Feldman, in r²SCAN+rVV10 without spin, by our plane-wave PAW DFT code. That relaxed the cell's atoms again at its volume, to 0.003 eV/Å, and found its force constants by perturbation theory, at 500 eV and Γ. They were interpolated to 4×4×4 wavevectors, with the long-ranged forces of the Born charges. A mode's diffusivity sums its couplings to the others by the heat flux, and we gave that sum's delta function a Gaussian's standard deviation of 1.7 meV, which is four spacings of the lower half of the modes. The modes have Bose–Einstein statistics, and the structure is frozen at every temperature. Anharmonicity, the long free paths of sound waves, any electrons' heat and a film's interfaces are left out.", "known_error": "It usually reads low, and it failed its check on films. For about 55 bulk oxide glasses at room temperature, it gave a median 0.8 of the measured value, and 0.65 to 1.1 for eight in ten. About a quarter of those were measured as diffusivities, which we multiplied by our own heat capacities. For 19 oxide and nitride films the median was 0.8 too, but that range was 0.5 to 1.6, and it predicted the changes between one laboratory's films no better than assuming none. In–Zn and In–Ga–Zn oxides read 0.45 to 0.75, and no oxide of Hf or Zr could be checked. Other temperatures are nearly unchecked, and the cold values can be much lower still, as Si₃N₄'s was at 100 K.", "at_300_k_w_per_m_k": 0.726, "along_x_y_and_z_at_300_k_w_per_m_k": [0.864, 0.716, 0.599], "by_temperature_w_per_m_k": {"100 K": 0.352, "150 K": 0.491, "200 K": 0.592, "250 K": 0.668, "300 K": 0.726, "400 K": 0.809, "500 K": 0.863, "600 K": 0.898}}, "dielectric_response": {"method": "Perturbation theory in r²SCAN+rVV10 by our DFT code, on a shifted 2×2×2 mesh, with the ions' part from the harmonic modes at Γ. One soft mode can dominate that part in a cell.", "known_error": "These weren't themselves checked against measurements. In 356 oxide cells both constants were a median 2% above those of a method in VASP, whose static constant erred by about 25% against measured oxides. That one was 1.6 to 1.8 times too high for five of nine films with much La or Zr, and only 0.4 to 0.6 of the four highest measured constants, those of Nb₂O₅, SrTa₂O₆, LaLuO₃ and a bismuth borate.", "electronic_dielectric_constant": 2.43, "static_dielectric_constant": 4.71, "mean_born_charges_e": {"B": 2.04, "Ba": 2.55, "N": -1.93, "O": -1.64, "Si": 3.15}}, "notes_on_the_results": {"caution": ["In this cell, as last relaxed in r²SCAN+rVV10 by our DFT code, boron has only two neighbours within 2 Å at 1 of 11 sites. The learned potential's fast quench often leaves such atoms, which a real glass needn't have. In r²SCAN+rVV10, cells with them typically have a harmonic mode at 1,800 to 2,100 cm⁻¹, which cells without them lack."]}, "run_times": ["r²SCAN+rVV10 relaxation, perturbation theory with a field and Allen–Feldman sums in our DFT code (98 atoms): 329 s on 16 vCPUs (AMD EPYC)."]}